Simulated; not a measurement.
{"material": "perovskite SrTiO₃ with 1 Pb for Sr in 8 formula units, stress-free", "wanted": "its permittivity, soft modes and gap, as a capacitor's dielectric", "series": ["perovskite SrTiO₃ with 1 M for Sr in 8 formula units, stress-free: M changes", "perovskite SrTiO₃ with n times 1 Pb for Sr, with its cations in a quasi-random order, stress-free: the share changes", "perovskite ATiO₃ with 1 Pb for A in 8 formula units, stress-free: A changes"], "method": "Plane-wave PAW DFT in VASP 6.6.1 (a patched build, r10), at 0 K and without spin, in a neutral periodic cell, Sr₇PbTi₈O₂₄. It has a cutoff of 600 eV, mostly the GW potentials, a correction for Pulay stress, and 8 k-points, moved a quarter of a step off Γ. The learned potential PET-MAD searched for distortions from 34 shaken starts, and PBEsol relaxed its lowest 2 minima and went on from the lowest. Each functional relaxed the atoms and the lattice itself, and went on downhill wherever a vibration at Γ was unstable, alone or with a strain, whose stiffness was taken from the learned potential. So only distortions with this cell's period were tried. Force constants are by central differences: along all 117 directions in PBEsol, and along the soft and polar ones (20 in r²SCAN+rVV10 and 20 in the LDA) in the others, with PBEsol's between the rest. Optical permittivities and Born charges are by perturbation theory, which VASP doesn't have for meta-GGAs. So each permittivity that is labelled r²SCAN+rVV10 has that functional's structure and forces, but PBEsol's optical part and Born charges on that structure. For fields of 1 MV/cm, the atoms are relaxed at fixed strain under the field's forces on their zero-field Born charges, with the symmetry that the field leaves. Gaps are on a finer mesh through Γ. A hybrid's is for the r²SCAN+rVV10 structure, as PBEsol's gap there plus the hybrid's change from it on a coarse mesh. The dielectric-dependent hybrid is PBE0 with its share of exact exchange set to 1 over PBEsol's mean optical permittivity there.", "definitions": "Permittivities are relative and at fixed strain, for one domain with classical ions at 0 K, and have no part from moving walls, hopping defects or carriers. a, b and c are the conventional axes of the ideal perovskite structure, as this cell deforms them. Where it shears them, values along a, b and c are along the three perpendicular directions that lie nearest to them. A mean is a third of the trace. A numerical range is for every force constant being 0.1 eV/Å² stiffer or softer, and a permittivity is given as over a value where a direction that carries a dipole is too flat to resolve. The permittivity between two fields is the change in electric displacement over the change in field, each applied to the relaxed cell. An axis's soft mode is the lowest transverse vibration that gives at least a tenth of the ions' permittivity along it, or else the one that gives most. Where several give about a tenth, a slight change in the forces can change which that is. A negative frequency is an imaginary one. A polar distortion is one that allows a polarisation which the ions on their ideal sites wouldn't, and may be only a dopant's off-centring. Shifts are from the nearest ideal sites, less the anions' mean shift. Their polarisation has no part from the electrons, and includes that of the atoms that move around a dopant or vacancy, which isn't ferroelectricity. Space groups hold within 0.012 Å, and coordinations are Hoppe's effective ones. A cell's framework is the bonds of the cations on Ti's sites, up to 1.3 times each one's mean length. The cell counts as its phase while it keeps most of the ideal framework's bonds, gains few others, and keeps roughly its shape, so it may be tilted, distorted, or rebuilt around a dopant.", "known_errors": ["Against measurements, where the first method is judged by marks that were set beforehand. In these checks alone, a cell with any polar distortion counts as having a 1/ε of 0, since none of the measured crystals is ferroelectric.", "1/ε of titanates and KTaO₃ at room temperature, in r²SCAN+rVV10, PBEsol and the LDA: 5 values are off by a mean 46%, 61% and 32%, or with signs −43%, −61% and −12% (mark 20%). That misses. Scored again afterwards, with each polar cell's own permittivity: 5 values are off by a mean 36%, 42% and 32%, or with signs −33%, −41% and −12%.", "1/ε of rutile, titanates and BaZrO₃ under 50 K, in r²SCAN+rVV10, PBEsol and the LDA: 6 values are off by a mean 32%, 49% and 31%, or with signs −27%, −49% and −2.7% (mark 20%). That misses.", "1/ε between undoped oxides or their axes, in r²SCAN+rVV10, PBEsol and the LDA: 20 changes are off by 23%, 24% and 26% of their mean size (mark 50%); the sign is right in 20, 20 and 20 of 20 (mark 80%). That passes. Scored again afterwards, with each polar cell's own permittivity: 20 changes are off by 24%, 26% and 26% of their mean size; the sign is right in 20, 19 and 20 of 20.", "1/ε with doping or alloying, in rutile, perovskites and MgO, where Al in rutile has only a sign, in r²SCAN+rVV10, PBEsol and the LDA: 7 changes are off by 132%, 122% and 136% of their mean size (mark 50%); the sign is right in 8, 5 and 7 of 10 (mark 80%). That misses. Scored again afterwards, with each polar cell's own permittivity: 7 changes are off by 62%, 72% and 63% of their mean size; the sign is right in 8, 6 and 7 of 10.", "Whether a crystal, alloy or strained film is ferroelectric when cold, in r²SCAN+rVV10, PBEsol and the LDA: it's right in 17, 15 and 17 of 19 (mark 80%). That passes.", "SrTiO₃'s permittivity between ±1 MV/cm at room temperature, from a fit that is probably extrapolated, and which of two directions in rutile a field lowers more, in r²SCAN+rVV10, PBEsol and the LDA: 1 value is off by 39%, 54% and 17%, or with signs 39%, 54% and 17% (mark 30%); the sign is right in 1, 1 and 1 of 1 (mark 100%). That misses.", "Undoped oxides' soft modes at room temperature, in r²SCAN+rVV10, PBEsol and the LDA: 11 values are off by a mean 17%, 27% and 15%, or with signs −14%, −27% and −9% (mark 15%). That misses.", "Undoped oxides' lattice constants at room temperature, in r²SCAN+rVV10, PBEsol and the LDA: 12 values are off by a mean 0.2%, 0.3% and 1.2%, or with signs −0.2%, −0.3% and −1.2% (mark 0.5%). That passes.", "Undoped oxides' optical permittivity, which for the first method is PBEsol's on its structure, in r²SCAN+rVV10, PBEsol and the LDA: 7 values are off by a mean 15%, 16% and 15%, or with signs 15%, 16% and 15% (mark 10%). That misses.", "Undoped oxides' gaps, mostly optical ones, in HSE06, the dielectric-dependent hybrid, r²SCAN+rVV10, PBEsol and the LDA: 18 values are off by a mean 8%, 6%, 29%, 42% and 40%, or with signs −2.6%, 3.0%, −29%, −42% and −40% (mark 10%); 11 changes are off by 38%, 20%, 38%, 48% and 43% of their mean size (mark 50%); the sign is right in 10, 11, 10, 9 and 10 of 11 (mark 80%). That passes.", "Undoped SrTiO₃ is slightly ferroelectric here in r²SCAN+rVV10 and PBEsol, but not in the LDA, so a change that undoes this can raise its permittivity. The real crystal isn't polar even when cold, because of its ions' quantum motion, which is left out here.", "A ferroelectric cell's permittivity is that of one frozen domain. So a dopant or strain that makes it more polar can lower it here, and yet raise it at room temperature, by bringing the Curie point nearer. No such permittivity has a check against measurements.", "A finer k-mesh moved a soft mode's force constant by up to 0.1 eV/Å² in rutile, anatase and SrTiO₃, which is about 3% of a permittivity of 100, and 30% of one of 1,000. Equivalent axes can differ by as much. Four cases were repeated whole on finer meshes, which moved their gaps by under 1%.", "In the first 63 repeats in Quantum ESPRESSO, with other potentials, PBEsol's 1/ε differed by a median 3%. Soft crystals differed more: KTaO₃'s permittivity was about 330 here and 2,500 there, and BaO's 109 and 75.", "A doped cell is one arrangement, and not an average over them. So the arrangement, and the cell's shape, can decide the sign of a change, and of a trend with the share.", "The learned potential slightly favours polar forms. Of the first 135 cells that were searched again from another seed, two ended lower, by 1 and 4 meV per formula unit. "], "doubts": ["Some of these results are doubtful; see the notes after them."], "static_permittivity_along_a_b_c": {"r²SCAN+rVV10": [245, 245, 245], "PBEsol": [177, 177, 177], "LDA": [311, 311, 311]}, "mean_static_permittivity": {"r²SCAN+rVV10": 245, "PBEsol": 177, "LDA": 311}, "principal_static_permittivities": {"r²SCAN+rVV10": [134, 300, 300], "PBEsol": [102, 215, 215], "LDA": [250, 342, 342]}, "optical_permittivity_along_a_b_c": {"PBEsol on the r²SCAN+rVV10 structure": [6.33, 6.33, 6.33], "PBEsol": [6.26, 6.26, 6.26], "LDA": [6.44, 6.44, 6.44]}, "along c (the most polarisable axis in PBEsol)": {"static_permittivity's_numerical_range": {"r²SCAN+rVV10": [215, "no upper bound"], "PBEsol": [158, "no upper bound"], "LDA": [259, "no upper bound"]}, "permittivity_between_fields_of_±1_MV_per_cm": {"r²SCAN+rVV10": 284, "PBEsol": 294, "LDA": 255}, "polarisation_gained_in_each_field_uC_per_cm2": {"r²SCAN+rVV10": [38.8, 11.35], "PBEsol": [42.25, 9.66], "LDA": [32.57, 12.47]}, "energy_stored_in_each_field_J_per_cm3": {"r²SCAN+rVV10": [5.62, 4.8], "PBEsol": [5.32, 4.21], "LDA": [5.02, 5.05]}}, "soft_mode_along_a_b_c_per_cm": {"r²SCAN+rVV10": [51, 51, 51], "PBEsol": [54, 54, 54], "LDA": [30, 30, 30]}, "its_share_of_the_ions'_permittivity": {"r²SCAN+rVV10": [0.34, 0.34, 0.34], "PBEsol": [0.22, 0.22, 0.22], "LDA": [0.1, 0.1, 0.1]}, "the_cell's_lowest_and_highest_optical_vibration_per_cm": {"PBEsol": [41, 818]}, "gap_eV": {"r²SCAN+rVV10": 2.48, "PBEsol": 2.16, "LDA": 2.06, "HSE06": 3.59, "dielectric-dependent hybrid": 3.5}, "dielectric-dependent_hybrid's_share_of_exact_exchange": 0.158, "space_group": {"r²SCAN+rVV10": "R3, with a polar distortion", "PBEsol": "R3, with a polar distortion", "LDA": "R3, with a polar distortion"}, "a_b_c_A": {"r²SCAN+rVV10": [3.904, 3.904, 3.904], "PBEsol": [3.899, 3.899, 3.899], "LDA": [3.86, 3.86, 3.86]}, "angles_deg": {"r²SCAN+rVV10": [90.0, 90.0, 90.0], "PBEsol": [90.0, 90.0, 90.0], "LDA": [89.9, 89.9, 90.1]}, "volume_per_formula_unit_A3": {"r²SCAN+rVV10": 59.49, "PBEsol": 59.27, "LDA": 57.52}, "mean_polar_shift_of_Ti_along_a_b_c_A": {"r²SCAN+rVV10": [0.055, 0.055, -0.055], "PBEsol": [0.065, 0.065, -0.065], "LDA": [0.039, 0.039, -0.039]}, "polarisation_of_the_ions'_shifts_by_formal_charges_uC_per_cm2": {"r²SCAN+rVV10": 14.7, "PBEsol": 17.8, "LDA": 11.1}, "mean_angle_at_the_anions_that_join_octahedra_deg": {"r²SCAN+rVV10": 172.3, "PBEsol": 170.0, "LDA": 170.2}, "what_explains_them_in_r²SCAN+rVV10": {"by_element": {"Sr": {"mean_bond_A": 2.742, "shortest_bond_A": 2.643, "coordination": 11.6, "largest_shift_A": 0.08, "mean_PBEsol_born_charge_along_a_b_c_e": [2.58, 2.58, 2.58]}, "Pb": {"mean_bond_A": 2.755, "shortest_bond_A": 2.653, "coordination": 11.3, "largest_shift_A": 0.15, "mean_PBEsol_born_charge_along_a_b_c_e": [3.55, 3.55, 3.55]}, "Ti": {"mean_bond_A": 1.947, "shortest_bond_A": 1.897, "coordination": 5.8, "largest_shift_A": 0.1, "mean_PBEsol_born_charge_along_a_b_c_e": [6.93, 6.93, 6.93]}, "O": {"largest_shift_A": 0.13, "mean_PBEsol_born_charge_along_a_b_c_e": [-3.21, -3.21, -3.21]}}, "framework's_bonds": {"ideal": 48, "lost": 0, "new": 0}, "valence_edge": {"over_the_mean_potential_at_the_oxygen_cores_eV": 122.21, "elements'_shares": {"O": 0.97}}, "conduction_edge": {"over_the_mean_potential_at_the_oxygen_cores_eV": 124.69, "elements'_shares": {"Ti": 0.92, "O": 0.05}}}, "changes": {"from": "perovskite SrTiO₃, stress-free", "1000 over the mean static permittivity": {"r²SCAN+rVV10": 2.6, "PBEsol": 2.5, "LDA": 1.7, "methods_agree_on_the_sign": "yes"}, "the permittivity between fields of ±1 MV/cm along the most polarisable axis": {"r²SCAN+rVV10": 45.0, "PBEsol": 27.0, "LDA": 60.0, "methods_agree_on_the_sign": "yes"}, "the gap, in eV": {"r²SCAN+rVV10": 0.1, "PBEsol": 0.04, "LDA": 0.08, "HSE06": 0.1, "dielectric-dependent hybrid": 0.08, "methods_agree_on_the_sign": "yes"}}, "r²SCAN+rVV10_structure": {"cell_A": [[7.807, 0.0, 0.0], [0.0, 7.807, 0.0], [0.0, 0.0, 7.807]], "fractional_positions": {"Sr": "0.0019 0.0026 0.9956; 0.0015 0.5025 0.9963; 0.0026 0.5044 0.4981; 0.5037 0.0015 0.9975; 0.5044 0.0019 0.4974; 0.5034 0.5034 0.9966; 0.5025 0.5037 0.4985", "Pb": "0.0084 0.0084 0.4916", "Ti": "0.2551 0.2551 0.2449; 0.2550 0.2547 0.7470; 0.2547 0.7530 0.2450; 0.2544 0.7545 0.7464; 0.7530 0.2550 0.2453; 0.7536 0.2544 0.7455; 0.7545 0.7536 0.2456; 0.7547 0.7547 0.7453", "O": "0.2373 0.2588 0.0025; 0.9977 0.2594 0.2626; 0.2374 0.9977 0.2406; 0.2594 0.2374 0.5023; 0.9976 0.2419 0.7438; 0.2575 0.9975 0.7652; 0.2564 0.7364 0.0026; 0.9975 0.7348 0.2425; 0.2588 0.4975 0.2627; 0.2419 0.7562 0.5024; 0.9975 0.7522 0.7636; 0.2404 0.4973 0.7419; 0.7581 0.2404 0.0027; 0.4975 0.2373 0.2412; 0.7562 0.9976 0.2581; 0.7348 0.2575 0.5025; 0.4974 0.2564 0.7636; 0.7364 0.9975 0.7478; 0.7389 0.7548 0.0027; 0.4973 0.7581 0.2596; 0.7364 0.4974 0.2436; 0.7522 0.7364 0.5025; 0.4973 0.7389 0.7452; 0.7548 0.4973 0.7611"}}, "notes_on_the_results": {"doubts": ["In r²SCAN+rVV10, PBEsol and the LDA a vibration that carries a dipole is so soft that the static permittivity along c (the most polarisable axis in PBEsol) is uncertain by more than 20%.", "In r²SCAN+rVV10, PBEsol and the LDA a field of 1 MV/cm seems to switch the cell to another polarisation or form, which may even lie slightly lower, so the permittivity between the fields includes that jump, and may not be reversible.", "In r²SCAN+rVV10, PBEsol and the LDA the cell is polar, so its permittivity may be a frozen ferroelectric's, and far from that at room temperature."]}, "run_times": ["a search with the learned potential PET-MAD, 3 runs (20 to 40 atoms): 76 to 408 s each on 16 vCPUs (AMD EPYC, Intel Xeon).", "PBEsol relaxation in VASP, 3 runs (40 atoms): 337 to 1,126 s each on 32 vCPUs (AMD EPYC, Intel Xeon).", "PBEsol forces on displaced atoms in VASP, 5 runs (40 atoms): 1,250 to 1,934 s each on 32 vCPUs (AMD EPYC, Intel Xeon).", "r²SCAN+rVV10 relaxation in VASP (40 atoms): 1,280 s on 32 vCPUs (Intel Xeon).", "PBEsol permittivity and Born charges by perturbation theory in VASP, 2 runs (40 atoms): 1,916 to 2,381 s each on 32 vCPUs (AMD EPYC, Intel Xeon).", "r²SCAN+rVV10 forces on displaced atoms in VASP, 3 runs (40 atoms): 945 to 1,411 s each on 32 vCPUs (AMD EPYC, Intel Xeon).", "r²SCAN+rVV10 relaxation under constant forces in VASP, 7 runs (40 atoms): 773 to 1,747 s each on 32 vCPUs (AMD EPYC, Intel Xeon).", "r²SCAN+rVV10 levels on a fine mesh in VASP (40 atoms): 1,020 s on 32 vCPUs (AMD EPYC).", "PBEsol relaxation under constant forces in VASP, 3 runs (40 atoms): 651 to 1,230 s each on 32 vCPUs (AMD EPYC).", "PBEsol levels on a fine mesh in VASP, 2 runs (40 atoms): 525 to 763 s each on 32 vCPUs (AMD EPYC).", "LDA relaxation in VASP (40 atoms): 430 s on 32 vCPUs (AMD EPYC).", "LDA forces on displaced atoms in VASP (40 atoms): 1,142 s on 32 vCPUs (Intel Xeon).", "LDA permittivity and Born charges by perturbation theory in VASP (40 atoms): 1,118 s on 32 vCPUs (AMD EPYC).", "LDA relaxation under constant forces in VASP, 2 runs (40 atoms): 393 to 1,168 s each on 32 vCPUs (AMD EPYC, Intel Xeon).", "LDA levels on a fine mesh in VASP (40 atoms): 570 s on 32 vCPUs (AMD EPYC).", "HSE06 single point in VASP, 3 runs (20 to 40 atoms): 371 to 1,070 s each on 32 vCPUs (AMD EPYC, Intel Xeon).", "dielectric-dependent hybrid single point in VASP (40 atoms): 1,145 s on 32 vCPUs (Intel Xeon).", "PBEsol relaxation in VASP, 4 runs (20 atoms): 95 to 377 s each on 16 vCPUs (AMD EPYC).", "PBEsol forces on displaced atoms in VASP, 3 runs (20 atoms): 895 to 1,289 s each on 16 vCPUs (AMD EPYC).", "r²SCAN+rVV10 relaxation in VASP, 3 runs (20 atoms): 293 to 1,237 s each on 16 vCPUs (AMD EPYC).", "PBEsol permittivity and Born charges by perturbation theory in VASP, 2 runs (20 atoms): 1,308 to 1,710 s each on 16 vCPUs (AMD EPYC).", "r²SCAN+rVV10 forces on displaced atoms in VASP, 5 runs (20 atoms): 593 to 840 s each on 16 vCPUs (AMD EPYC, Intel Xeon).", "LDA relaxation in VASP, 2 runs (20 atoms): 854 to 856 s each on 16 vCPUs (AMD EPYC).", "LDA forces on displaced atoms in VASP, 3 runs (20 atoms): 135 to 1,448 s each on 16 vCPUs (AMD EPYC).", "PBEsol levels on a fine mesh in VASP, 2 runs (20 atoms): 129 to 176 s each on 16 vCPUs (AMD EPYC, Intel Xeon)."]}